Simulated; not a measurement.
{"formula": "Y3PtN", "space_group": "Cmcm", "property": "plasma frequency and Fermi velocity", "method": {"name": "r²SCAN", "program": "The DFT code and BoltzTraP2 26.3.1", "known_error": "In our tests on 28 metals, its plasma frequencies missed the measured ones by 13% in the median and were mostly too high, most of all in the magnets Fe and FeSn, at 1.7 and 2.6 times the measured."}, "notes": ["BoltzTraP2 interpolated the bands from 460 irreducible k-points. The sums over the Fermi surface are at 300 K, without spin–orbit coupling. The plasma frequency is Drude's, unscreened. All electrons are taken to have one mean free path λ, which isn't calculated. Correlations that make electrons heavier are left out.", "These are the figures of the magnetic order that is given, and can change much with that order.", "The remaining notes are on the crystal's structure and ground state.", "r²SCAN can give a metal moments that are too large, or that the real one lacks, and can choose the wrong order."], "caution": "The crystal's structure or ground state is in some doubt; see the notes after the results.", "values": {"plasma_frequency_eV": 2.42, "rms_fermi_velocity_1e5_m_per_s": 2.91, "resistivity_times_mean_free_path_1e-16_ohm_m2": 27.5, "lowest_plasma_frequency_eV": 1.48, "highest_plasma_frequency_eV": 3.15, "resistivity_times_mean_free_path_along_best_axis_1e-16_ohm_m2": 17.8, "resistivity_times_mean_free_path_along_worst_axis_1e-16_ohm_m2": 61.9, "spin_polarisation_of_current_percent": 19}, "structure": {"cell": {"a": 3.626, "b": 12.434, "c": 9.211}, "sites": [["Y", "4c", 0, 0.0616, 0.25], ["Y", "8f", 0, 0.3712, 0.0605], ["Pt", "4c", 0, 0.7451, 0.25], ["N", "4a", 0, 0, 0]], "relaxed_in": "r²SCAN", "starting_structure": "a calculated one from the Alexandria database"}, "ground_state": {"method": "r²SCAN", "program": "dft", "energy_above_hull_meV_per_atom": 94, "magnetic_order": "ferromagnetic", "kind_of_order_is_decided_in_this_method": false}, "notes_on_the_results": {"notes": ["The plasma frequency is 3.15 eV along c, 2.33 along a and 1.48 along b, with a root mean square of 2.42.", "The resistivity times λ is 17.8 × 10⁻¹⁶ Ω m² along c, 27.2 along a and 61.9 along b, with a harmonic mean of 27.5.", "The mean plasma frequency is 1.86 eV for the majority spin and 1.54 eV for the minority spin, which add in squares. In these sums the two spins have 0.40 and 0.14 states per eV and atom, with root-mean-square velocities of 2.61 and 3.63 × 10⁵ m/s. With one relaxation time, the current's spin polarisation is 19%, in favour of the majority spin.", "The remaining notes are on the crystal's structure and ground state.", "The magnetic order is undecided, since no order with opposed spins was tried."]}, "run_times": {"this_property": ["r²SCAN single point with band energies, 5 runs (10 atoms, 432 k-points, spin-polarised): from 28 s (bands at 88 k-points) to 77 s (bands at 320 k-points) on 16 vCPUs (AMD EPYC), summing to 3.4 min.", "BoltzTraP2, band interpolation and Boltzmann transport, 3 runs (10 atoms): from 4 s (14 bands, 197 irreducible k-points) to 5 s (14 bands, 460 irreducible k-points) on 4 vCPUs (Intel Xeon), summing to 14 s.", "Together these used 55 vCPU-minutes."]}}